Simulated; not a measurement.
{"formula": "Na2LiP3O9·4H2O", "space_group": "P-1", "property": "band gap under pressure", "method": {"name": "r²SCAN, from cells of slightly less and more volume with the shape and atoms relaxed, at 0 K", "program": "dft", "known_error": "In our tests of r²SCAN on nine mostly stiff crystals without moments, the gap's dE/d ln V was on average 1.0 eV from the measured one and its dE/dP 7 meV per GPa, though a soft crystal's error per GPa can be many times that."}, "notes": ["The remaining notes are on the crystal's structure and ground state.", "The gap in r²SCAN is typically 20 to 30% too narrow, by our tests."], "values": {"gap_slope_with_pressure_meV_per_GPa": 98.8, "gap_slope_with_log_volume_eV": -2.97, "least_direct_gap_slope_with_log_volume_eV": -3.33, "hydrostatic_bulk_modulus_GPa": 30.0}, "structure": {"cell": {"a": 6.88, "b": 9.333, "c": 9.785, "alpha": 94.95, "beta": 104.34, "gamma": 108.15}, "sites": [["Na", "2i", 0.0643, 0.4494, 0.3457], ["Na", "2i", 0.3124, 0.839, 0.5331], ["Li", "2i", 0.1268, 0.2409, 0.1145], ["H", "2i", 0.0317, 0.9505, 0.1366], ["H", "2i", 0.0728, 0.7194, 0.2078], ["H", "2i", 0.1799, 0.0583, 0.2795], ["H", "2i", 0.2383, 0.811, 0.8393], ["H", "2i", 0.241, 0.7123, 0.9554], ["H", "2i", 0.2937, 0.7063, 0.2322], ["H", "2i", 0.4112, 0.0623, 0.1804], ["H", "2i", 0.4663, 0.0489, 0.8235], ["P", "2i", 0.2255, 0.203, 0.5304], ["P", "2i", 0.3138, 0.2757, 0.8379], ["P", "2i", 0.4248, 0.5182, 0.6782], ["O", "2i", 0.0299, 0.2221, 0.442], ["O", "2i", 0.1426, 0.0508, 0.1752], ["O", "2i", 0.1417, 0.7329, 0.8764], ["O", "2i", 0.1605, 0.2387, 0.9251], ["O", "2i", 0.1818, 0.6983, 0.2789], ["O", "2i", 0.1887, 0.1682, 0.6834], ["O", "2i", 0.2654, 0.5812, 0.5987], ["O", "2i", 0.3139, 0.0917, 0.4733], ["O", "2i", 0.3351, 0.4443, 0.8047], ["O", "2i", 0.3463, 0.3864, 0.2631], ["O", "2i", 0.4195, 0.3662, 0.5826], ["O", "2i", 0.4449, 0.9426, 0.7886], ["O", "2i", 0.4724, 0.7405, 0.1124]], "relaxed_in": "r²SCAN", "starting_structure": "a measured one from the Crystallography Open Database"}, "ground_state": {"method": "r²SCAN", "program": "dft", "energy_above_hull_meV_per_atom": 26, "band_gap_eV": 5.94, "magnetic_order": "none"}, "notes_on_the_results": {"notes": ["With 2% less and more volume (steps of 0.02 in ln V), and the shape and atoms relaxed, the pressure changes by +0.63 and −0.57 GPa, which is a bulk modulus of 30.0 GPa. Each 1% of volume changes a by 0.20%, b by 0.44% and c by 0.36%, and the angles too.", "The r²SCAN gap changes by +60 meV when squeezed and by −59 meV when stretched, so dE/d ln V is −2.97 eV and dE/dP is 98.8 meV per GPa.", "The least direct gap changes by +67 meV when squeezed and by −66 meV when stretched, so its dE/d ln V is −3.33 eV and its dE/dP is 110.9 meV per GPa."]}, "run_times": {"this_property": ["r²SCAN relaxation in a fixed cell, 11 runs (54 atoms, 72 k-points): from 21 s (2 steps) to 3.0 min (9 steps) on 16 vCPUs, summing to 19 min.", "r²SCAN single point with band energies, 3 runs (54 atoms, 18 k-points, bands at 36 k-points): 9 to 25 s each on 16 vCPUs, summing to 56 s.", "Together these used 5.3 vCPU-hours."]}}